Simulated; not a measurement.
{"formula": "KIn3Cr2O8(OH)6", "space_group": "R-3m", "property": "band gap", "method": {"name": "HSE06, without phonons or spin–orbit coupling, but for the values that name the coupling", "program": "dft", "known_error": "We have no test on chromates, and in our tests on 35 oxides of other early transition metals with wide gaps, HSE06 lay 1.0 eV above the measured edge of absorption on average."}, "notes": ["The chromate ion also absorbs light below this gap, by an excitation within the ion, so the gap is no edge of absorption.", "Coordinates of k are in the reciprocal axes of the conventional cell."], "structure": {"cell": {"a": 7.824, "c": 17.673}, "sites": [["K", "3a", 0, 0, 0], ["In", "9d", 0.5, 0, 0.5], ["Cr", "6c", 0, 0, 0.3169], ["O", "6c", 0, 0, 0.4087], ["O", "18h", 0.1139, 0.8861, 0.7157], ["O", "18h", 0.127, 0.873, 0.1327], ["H", "18h", 0.1385, 0.8615, 0.5519]], "relaxed_in": "r²SCAN", "starting_structure": "a calculated one from the Materials Cloud three-dimensional crystals database, as copied in the data set Massive Atomic Diversity"}, "values": {"band_gap_eV": 4.07, "gap_type": "direct", "valence_top_at": "Γ", "conduction_bottom_at": "Γ", "least_direct_gap_eV": 4.07, "band_gap_with_spin_orbit_eV": 4.06}, "ground_state": {"method": "r²SCAN", "program": "dft", "energy_above_hull_meV_per_atom": 0, "band_gap_eV": 2.94, "magnetic_order": "none"}, "notes_on_the_results": {"notes": ["The conduction bands are as low at a point near k = (0.04, 0.15, 0.11), to within 0.01 eV.", "The gap with spin–orbit coupling is HSE06's, less the 0.01 eV that the coupling takes from the gap in r²SCAN on this structure."]}, "run_times": {"this_property": ["HSE06 single point with band energies (26 atoms, 3×3×3 k-mesh, bands at 4 k-points): 29 s on 16 vCPUs (AMD EPYC).", "r²SCAN+SOC single point with band energies (26 atoms, 3×3×3 k-mesh, with a search for the band edges over many further k-points): 17 s on 16 vCPUs (AMD EPYC).", "Together these used 12 vCPU-minutes.", "Of these, the runs added for a study of the band edges with spin–orbit coupling (methods run: r²SCAN+SOC) used 4.5 vCPU-minutes.", "A calculation may also rest on runs that weren't added for it."]}}